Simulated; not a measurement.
{"formula": "CaLa2Zn2", "space_group": "P4/mbm", "property": "a calculation that gave no result", "of": {"calculation": "magnetocrystalline anisotropy", "settings": {"functional": "r2SCAN", "self-consistent": false}}, "method": {"name": "magnetocrystalline anisotropy, for the crystal as relaxed in r²SCAN", "program": "dft"}, "caution": "The crystal's structure or ground state is in some doubt; see the notes after the results.", "structure": {"cell": {"a": 8.729, "c": 3.855}, "sites": [["Ca", "2a", 0, 0, 0], ["La", "4h", 0.1629, 0.6629, 0.5], ["Zn", "4g", 0.3707, 0.8707, 0]], "relaxed_in": "r²SCAN", "starting_structure": "a calculated one from the Alexandria database"}, "ground_state": {"method": "r²SCAN", "program": "dft", "energy_above_hull_meV_per_atom": 46, "magnetic_order": "ferromagnetic", "kind_of_order_is_decided_in_this_method": false}, "notes_on_the_results": {"notes": ["The anisotropy is not settled, since the spins' response to spin–orbit coupling could not be solved.", "The remaining notes are on the crystal's structure and ground state.", "The magnetic order is undecided, since the lowest states are too close to rank with confidence. DFT often gives a metal weak moments that the real one lacks, so this one's may not be real."]}, "run_times": {"this_calculation": ["r²SCAN single point with force-theorem magnetic anisotropy, stopped by an error (10 atoms, 250 k-points, spin-polarised): 2.8 min on 16 vCPUs (AMD EPYC)."]}}